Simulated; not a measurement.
{"material": "amorphous Hf₈₈Ti₁₂ oxide", "family": "amorphous high-κ oxides", "design": {"base": "Hf", "second": "Ti", "second_percent": 12, "third": null, "third_percent": 0, "fourth": null, "fourth_percent": 0, "nitrogen": 0}, "nominal_atomic_percent": {"Hf": 29.33, "O": 66.67, "Ti": 4.0}, "method": "One cell of this glass, which learned potentials quenched from the melt and DFT then relaxed. One cell's values scatter about the glass's. Springs kept the hot anions from pairing. So fast a quench leaves more disorder than a real glass has, and the composition may really crystallise or unmix. VASP then calculated the cells in r²SCAN+rVV10 at one k-point, without spin. A cell counts as relaxed if no force is over 0.15 eV/Å. A learned potential proposes how the ions follow a strain or a field, and directions in which it slides are pinned. That can leave one cell's modulus a fifth too high. The moduli are Voigt's averages, an upper bound. Neighbours are counted within 1.32 times the cation's usual distance to its three nearest anions, and their means are over the cations. The mean bond length averages each kind of bond's median. The formation energy is from the elements' crystals and molecules, whose runs had their own cutoff and k-meshes, with no correction. The electrons' responses are plain r²SCAN's. The spectrum is of independent electrons on a finer mesh, with the empty bands raised by HSE06's shift. Tauc's line is fitted where α is 30,000 to 200,000 per cm, and no gap is given where it ends well below the cells' lowest transitions. The index is at 633 nm, from ε∞ in a finite field, with that spectrum's dispersion.", "check_against_measurements": {"summary": "Against measurements on dense films and bulk glasses of oxides and oxynitrides, this method's mean error, and its root-mean-square error in a change, were: density 1% low and 5% (45 cases); Young's modulus 18% low and 21% (29 cases); index 1% high and 3% (34 cases); dielectric constant κ 3% low and 37% (76 cases); Tauc gap 13% low and 23% (31 cases, and 1 with no value). Over amorphous materials of all sorts, they were 1% high and 2% for 50 bond lengths, and 1% high and 13% for 53 coordination numbers. No formation energy or thermal conductivity was compared.", "properties": {"density": {"bar": "met", "least_change_taken_as_resolved": "12%"}, "Young's modulus": {"bar": "missed, with an error in a change of 21% (23% among films), against a bar of 11% and 64% for predicting no change", "least_change_taken_as_resolved": "26%"}, "refractive index": {"bar": "missed, with an error in a change of 4.1% among films, against a bar of 3.5% and 19% for predicting no change", "least_change_taken_as_resolved": "7%"}, "dielectric constant κ": {"bar": "missed, with an error in a change of 37% (45% among films), against a bar of 15% and 90% for predicting no change", "least_change_taken_as_resolved": "57%"}, "Tauc gap": {"bar": "missed, with an error in a change of 23%, against a bar of 9% and 39% for predicting no change", "least_change_taken_as_resolved": "26%"}, "mean bond length": {"bar": "missed, with an error in a change of 2.7% among films, against a bar of 2% and 22% for predicting no change", "least_change_taken_as_resolved": "4%"}, "mean coordination number": {"bar": "missed, with an error in a change of 13% (15% among films), against a bar of 10% and 69% for predicting no change", "least_change_taken_as_resolved": "17%"}}}, "atoms_in_the_cell": {"Hf": 29, "O": 66, "Ti": 4}, "density_g_per_cm3": 9.048, "youngs_modulus_gpa": 155.009, "mean_coordination": 6.455, "mean_bond_length_angstrom": 2.097, "formation_energy_ev_per_atom": -3.678, "static_dielectric_constant": 20.368, "refractive_index": 2.15, "tauc_gap_ev": 4.242, "bulk_modulus_gpa": 134.855, "shear_modulus_gpa": 59.235, "electronic_dielectric_constant": 4.474, "hse06_gap_between_levels_at_gamma_ev": 4.47, "failures": [], "structure_from_the_learned_potential": {"cubic_cell_side_angstrom": 10.593, "positions_angstrom": {"Hf": [[0.159, 0.524, 4.138], [3.588, 1.129, 2.855], [7.029, 5.193, 8.427], [5.954, 3.604, 3.502], [8.74, 3.555, 0.728], [9.127, 8.805, 6.154], [10.319, 4.816, 8.718], [9.413, 0.305, 0.446], [2.584, 5.641, 9.983], [1.259, 8.816, 2.046], [3.374, 5.549, 3.062], [7.493, 1.75, 8.626], [1.284, 3.24, 1.702], [4.054, 5.634, 6.434], [8.632, 2.859, 5.079], [1.606, 7.665, 5.168], [6.299, 6.311, 1.313], [4.407, 2.432, 7.968], [0.668, 8.496, 9.225], [4.772, 8.052, 9.552], [0.009, 1.367, 7.457], [6.198, 0.445, 0.878], [2.832, 0.117, 10.567], [5.38, 0.765, 5.36], [9.912, 6.406, 1.237], [2.984, 10.052, 7.487], [4.475, 8.784, 3.599], [6.064, 7.995, 6.471], [1.506, 3.755, 5.569]], "O": [[9.449, 0.984, 9.078], [10.324, 7.632, 2.78], [10.219, 10.116, 2.256], [10.288, 2.139, 0.939], [8.917, 5.679, 10.226], [0.853, 4.222, 10.224], [6.669, 7.337, 8.476], [7.527, 9.312, 7.242], [6.162, 3.56, 7.831], [1.163, 9.332, 4.118], [6.044, 1.185, 7.256], [2.896, 1.969, 0.96], [3.239, 1.069, 8.903], [0.938, 10.009, 0.227], [6.155, 4.894, 10.284], [10.156, 4.38, 5.198], [5.374, 2.181, 1.8], [9.392, 8.742, 10.44], [0.561, 3.415, 7.548], [2.412, 4.969, 1.361], [10.167, 4.58, 1.936], [3.716, 1.099, 6.543], [8.078, 7.062, 2.05], [2.777, 8.894, 9.375], [3.705, 3.875, 9.646], [5.346, 10.399, 2.621], [6.51, 7.934, 0.12], [7.35, 4.26, 1.98], [1.563, 1.467, 2.996], [10.29, 7.134, 5.531], [9.431, 1.907, 3.629], [5.929, 9.416, 4.977], [1.078, 10.461, 8.272], [0.982, 1.828, 5.58], [3.802, 6.371, 8.347], [8.688, 2.085, 6.911], [3.285, 3.768, 6.795], [4.751, 9.973, 10.524], [4.447, 2.273, 4.219], [2.046, 3.955, 3.57], [7.839, 1.76, 0.482], [8.723, 9.559, 4.26], [4.06, 6.753, 0.305], [7.832, 10.051, 1.616], [4.688, 4.856, 4.486], [0.997, 6.396, 8.726], [1.059, 7.332, 0.501], [7.317, 10.364, 9.625], [5.996, 5.896, 6.71], [9.588, 8.252, 8.089], [10.102, 10.544, 6.089], [3.587, 10.396, 4.482], [5.643, 2.048, 9.841], [3.014, 9.815, 1.926], [2.218, 5.743, 5.398], [8.773, 5.427, 7.302], [8.462, 3.559, 9.215], [7.611, 4.582, 4.682], [1.822, 8.515, 6.879], [7.781, 7.336, 5.433], [5.214, 7.074, 2.788], [4.179, 7.54, 5.439], [4.869, 4.629, 1.934], [6.853, 2.039, 4.573], [2.598, 7.463, 3.217], [4.741, 9.062, 7.678]], "Ti": [[4.98, 3.487, 0.306], [8.84, 5.8, 5.501], [7.913, 8.68, 9.156], [8.743, 8.839, 2.677]]}}, "structure_relaxed_by_dft": {"cubic_cell_side_angstrom": 10.564, "positions_angstrom": {"Hf": [[0.13, 0.497, 4.116], [3.559, 1.146, 2.87], [7.013, 5.192, 8.408], [5.938, 3.608, 3.51], [8.706, 3.541, 0.719], [9.106, 8.77, 6.151], [10.285, 4.802, 8.677], [9.398, 0.301, 0.445], [2.565, 5.643, 9.975], [1.266, 8.778, 2.03], [3.34, 5.526, 3.08], [7.473, 1.735, 8.593], [1.272, 3.223, 1.688], [4.025, 5.637, 6.419], [8.624, 2.848, 5.055], [1.63, 7.658, 5.166], [6.255, 6.286, 1.315], [4.399, 2.44, 7.951], [0.691, 8.476, 9.169], [4.764, 8.043, 9.536], [0.011, 1.364, 7.435], [6.186, 0.45, 0.894], [2.82, 0.12, 10.537], [5.379, 0.762, 5.336], [9.887, 6.389, 1.199], [2.996, 10.038, 7.451], [4.437, 8.765, 3.567], [6.04, 7.981, 6.447], [1.517, 3.726, 5.554]], "O": [[9.412, 0.943, 9.041], [10.305, 7.594, 2.755], [10.194, 10.067, 2.242], [10.266, 2.128, 0.904], [8.882, 5.668, 10.166], [0.852, 4.215, 10.19], [6.641, 7.313, 8.458], [7.501, 9.288, 7.223], [6.158, 3.549, 7.807], [1.161, 9.295, 4.104], [6.026, 1.175, 7.235], [2.911, 1.981, 0.957], [3.273, 1.053, 8.876], [0.933, 9.972, 0.221], [6.131, 4.88, 10.253], [10.137, 4.363, 5.175], [5.363, 2.179, 1.807], [9.367, 8.687, 10.433], [0.572, 3.396, 7.522], [2.379, 4.974, 1.377], [10.127, 4.561, 1.92], [3.704, 1.127, 6.517], [8.059, 7.023, 2.035], [2.783, 8.878, 9.352], [3.686, 3.873, 9.627], [5.325, 10.395, 2.638], [6.5, 7.92, 0.132], [7.308, 4.256, 1.963], [1.53, 1.429, 2.955], [10.279, 7.111, 5.525], [9.377, 1.884, 3.583], [5.909, 9.377, 4.953], [1.104, 10.462, 8.265], [0.95, 1.818, 5.535], [3.783, 6.365, 8.344], [8.664, 2.081, 6.887], [3.259, 3.779, 6.791], [4.739, 9.955, 10.512], [4.433, 2.284, 4.225], [2.063, 3.879, 3.552], [7.821, 1.743, 0.475], [8.722, 9.522, 4.246], [4.073, 6.737, 0.33], [7.815, 10.027, 1.624], [4.679, 4.86, 4.495], [0.994, 6.375, 8.68], [1.083, 7.301, 0.473], [7.28, 10.322, 9.605], [5.961, 5.886, 6.694], [9.56, 8.232, 8.074], [10.082, 10.503, 6.078], [3.565, 10.372, 4.493], [5.635, 2.054, 9.817], [3.015, 9.791, 1.928], [2.212, 5.712, 5.306], [8.751, 5.406, 7.273], [8.454, 3.539, 9.186], [7.595, 4.569, 4.654], [1.775, 8.502, 6.902], [7.763, 7.311, 5.428], [5.214, 7.056, 2.821], [4.095, 7.548, 5.446], [4.836, 4.618, 1.945], [6.837, 2.038, 4.569], [2.595, 7.454, 3.192], [4.739, 9.045, 7.663]], "Ti": [[4.958, 3.471, 0.32], [8.833, 5.783, 5.466], [7.887, 8.653, 9.15], [8.716, 8.796, 2.662]]}}, "run_times": ["melt and quench on the learned potential PET-MAD-S 1.6 (with VASP's single points, to correct its pressure), 6 runs (99 atoms): 4,747 to 7,770 s each on 4 vCPUs (AMD EPYC).", "r²SCAN+rVV10 relaxation in VASP, 6 runs (99 atoms): 330 to 4,049 s each on 16 vCPUs (AMD EPYC, Intel Xeon).", "r²SCAN response to a field in VASP, 4 runs (99 atoms): 1,627 to 2,556 s each on 16 vCPUs (AMD EPYC).", "r²SCAN+rVV10 force constants in VASP, 4 runs (99 atoms): 710 to 2,202 s each on 16 vCPUs (AMD EPYC, Intel Xeon).", "r²SCAN+rVV10 elastic constants in VASP, 6 runs (99 atoms): 1,058 to 2,386 s each on 16 vCPUs (AMD EPYC, Intel Xeon).", "HSE06 levels in VASP, 4 runs (99 atoms): 176 to 310 s each on 16 vCPUs (AMD EPYC, Intel Xeon).", "r²SCAN optical spectrum in VASP, 4 runs (99 atoms): 603 to 1,171 s each on 16 vCPUs (AMD EPYC, Intel Xeon)."]}